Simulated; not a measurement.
{"fragment": "N", "formula": "N", "covered_by": "N*, 9 in the cell, or 5.9 a nm²", "face": "NbSi₂(10-12)", "about": "Part of a network of reactions for the thermal atomic layer deposition of NbSi2 on itself. The slab was cut from the crystal at rev-vdW-DF2's lattice (a = 4.810, c = 6.607 Å), and is 7.6 Å thick, with its lowest 52% of atoms held and Si outermost. In rev-vdW-DF2 it had the lowest surface energy, by only 1 to 3%, of 24 endings of 6 low-index faces that aren't polar, each in its smallest cell, at chemical potentials midway between those of the film's equilibria with its two neighbouring solids. In rev-vdW-DF2's tests of this slab with Cl, CO and an adatom, a finer k-mesh than the energies' moved an energy of adsorption by up to 0.006 eV (0.5%), a wider cell (where the site was the same) by 0.01 eV (1.0%), and more held layers by 0.03 eV (2.5%), where the percentages are of those energies' mean size.", "method": "Plane-wave PAW DFT in our DFT code. rev-vdW-DF2 made the structures and vibrations, from starts that learned potentials proposed, and r²SCAN+rVV10, optB88-vdW and RPBE are single points on those structures. optB88-vdW is close kin to rev-vdW-DF2, so their agreement shows little. RPBE has no dispersion, so it binds large fragments too weakly, to the slab and to each other. A star marks what is adsorbed. Energies are electronic, with no zero-point energy unless they say so. PET-MAD ran with D3 dispersion. The slab is Nb27Si60, with its lowest 45 atoms held, in a cell of 1.53 nm² by 22.5 Å, with a dipole correction. Its k-mesh is 2×2 shifted for structures and 3×3 shifted for energies, which are extrapolated from a Gaussian smearing of 0.2 eV. Each energy had a search for lower electronic states. rev-vdW-DF2's also tested for a magnet, and the other methods have spin only where it found one. In a bond or a structure the slab's atoms are marked (s) and the layer's (l), and z is from the slab's highest atom under the layer alone. Atoms count as bonded within 1.22 times the sum of their covalent radii plus 0.1 Å, and hollows of different stacking aren't told apart. Wavenumbers are with the slab held still, so by the reduced mass the stretch of a bond to one of its atoms is too low, by up to about half where that atom is much the lighter. The layer is held still too, so the stretch of a heavy atom's bond to one of its light atoms can be several times too low. The layer's copies are spectators, and whatever the equation names is added to them. Every structure has that same count, which stay whole on the slab but are arranged anew, and its energy is taken against the layer alone, as its own search arranged it, which needn't be the lowest way. What is added can squeeze the spectators into the rest of a small cell, which can cost more than on a wide face at this coverage. Only a metal atom that is added, bare or in a complex, may bond to spectators, and not if one of its ligands is their like. Any other bond to one counts as another species, and so as another step. Whether such a layer would form, or last at a process's temperature, isn't tested here.", "the_layer_alone_in_rev-vdW-DF2": {"copies_by_their_bonds": {"N to 2 Nb and 1 Si": 4, "N to 1 Nb and 2 Si": 3, "N to 1 Nb and 3 Si": 2}, "it_rebuilds_the_face": "It moves atoms of the slab by up to about 1.0 Å."}, "known_errors": ["Against 9 binding energies of H, O and small molecules on Ru, Rh and Ir, derived from measurements, the mean absolute error was 0.33 eV (29% of the mean size) in rev-vdW-DF2, 0.49 (43%) in r²SCAN+rVV10, 0.33 (29%) in optB88-vdW and 0.29 (25%) in RPBE. In rev-vdW-DF2, all of them were too strong. RPBE's error is mostly that of NH₃ and two alkanes, which it binds too weakly or not at all. In rev-vdW-DF2, 7 differences between them of over 0.2 eV (0.61 on average) were 25% off, and 100% had the right sign. So rev-vdW-DF2 missed our pass mark (0.2 eV and 25%, with differences under 50% off and 85% right in sign). Trends between faces are barely tested. No measured case had a halogen, a precursor or a large ligand, or was on Mo or a compound.", "That check is of clean faces. Among spectators only two values were checked, water's binding among O on Ru and CO's barrier to burning among O on Rh (with 0.44 of a layer, against the measured 0.5), and the mean absolute error was 0.18 eV (20% of the mean size) in rev-vdW-DF2, 0.33 (37%) in r²SCAN+rVV10, 0.18 (21%) in optB88-vdW and 0.27 (30%) in RPBE. These are too few for a pass.", "A lower arrangement may exist. A fragment that is no step's reactant has seldom had such a start.", "Of 161 random states and tops on covered faces, a search twice as long from another seed found one lower by over 0.1 eV for 29 (18%), by 1.12 eV at most, and only a higher one for 25. It found one for 1 of the 2 that had none.", "In 14 random cases with no spin in the narrower cells, VASP's r²SCAN+rVV10 gave the saddles' heights over their two ends within 0.008 eV of this program's on average (1.0% of their mean size), and 0.04 eV at worst."], "search": "The learned potential PET-MAD relaxed 118 starts, and then 64 changes to the lowest. Some were set aside, as it bonded to a spectator (4 starts); one of the slab's atoms left its site (3 starts). Another learned potential relaxed the lowest again. DFT relaxed 5 of the proposed structures.", "reaction": "NH3(g) → N* + 1.5 H2(g)", "its_energy_eV": {"covered": {"rev-vdW-DF2": 0.15, "r²SCAN+rVV10": 0.21, "optB88-vdW": 0.02, "RPBE": 0.65, "range": "0.63 eV, 245% of their mean size (0.19 eV without RPBE)", "signs": "too near zero to tell"}, "clean": {"rev-vdW-DF2": -0.4, "r²SCAN+rVV10": -0.27, "optB88-vdW": -0.53, "RPBE": 0.06}}, "rise_from_the_clean_face_eV": {"rev-vdW-DF2": 0.55, "r²SCAN+rVV10": 0.48, "optB88-vdW": 0.55, "RPBE": 0.58, "range": "0.10 eV, 19% of their mean size (0.07 eV without RPBE)", "signs": "agree"}, "in_rev-vdW-DF2": {"bonded": "N to 1 Nb and 2 Si", "bonded_on_the_clean_face": "N to 2 Nb and 1 Si", "bonds_to_the_slab_Å": {"N1–Si(s)": [1.7, 1.72], "N1–Nb(s)": [2.24]}, "bader_charge_e": -2.04, "work_function_eV": {"the_layer_alone": 4.75, "with_it": 4.79}, "wavenumbers_cm-1": "352 557 812", "to_the_nearest_spectators_Å": ["N1–N(l) 2.76", "N1–N(l) 4.52", "N1–N(l) 4.78"], "structure_Å": "N1 0.00 0.00 -0.32; Nb(s) 0.08 -1.30 -2.14; Si(s) 0.68 1.24 -1.26; Si(s) -1.72 0.00 -0.39; N(l) 2.10 1.79 -0.41; N(l) -2.88 -3.49 -0.41; N(l) 4.62 1.17 -0.77"}, "notes_on_the_results": {"doubts": ["N*, with the layer, moves an atom of the slab by about 1.06 Å, so it doesn't simply lie on the face as that was cut.", "N* on the clean face moves an atom of the slab by 0.78 Å, so it doesn't simply lie on the face as that was cut."]}, "run_times": ["a search for a fragment's layers with the learned potential PET-MAD (111 atoms): 4,624 s on 16 vCPUs (AMD EPYC).", "anneals by molecular dynamics, and relaxations with a learned potential, and not DFT (96 atoms): 136 s on one shared H100.", "relaxations with a learned potential, and not DFT, 2 runs (96 to 97 atoms): 1 to 2 s each on one shared H100.", "rev-vdW-DF2 relaxation of a slab in our DFT code, 10 runs (96 to 97 atoms): 57 to 166 s each on 16 vCPUs (AMD EPYC, Intel Xeon).", "rev-vdW-DF2 single point on a slab in our DFT code, with a search for lower electronic states, 5 runs (96 to 97 atoms): 25 to 417 s each on 16 vCPUs (AMD EPYC, Intel Xeon).", "a search for a fragment's poses with the learned potential PET-MAD (88 atoms): 83 s on 16 vCPUs (Intel Xeon).", "a search for a fragment's poses among spectators with the learned potential PET-MAD (97 atoms): 592 s on 16 vCPUs (AMD EPYC).", "r²SCAN+rVV10 single point on a slab in our DFT code, with a search for lower electronic states, 3 runs (96 to 97 atoms): 190 to 293 s each on 16 vCPUs (AMD EPYC, Intel Xeon).", "optB88-vdW single point on a slab in our DFT code, with a search for lower electronic states, 3 runs (96 to 97 atoms): 80 to 125 s each on 16 vCPUs (AMD EPYC, Intel Xeon).", "RPBE single point on a slab in our DFT code, with a search for lower electronic states, 3 runs (96 to 97 atoms): 30 to 56 s each on 16 vCPUs (AMD EPYC).", "rev-vdW-DF2 force constants of an adsorbate by finite differences in our DFT code (97 atoms): 208 s on 16 vCPUs (Intel Xeon)."]}